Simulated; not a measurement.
{"formula": "SrCd2Ge2", "space_group": "I4/mmm", "property": "Bader charges", "method": {"name": "r²SCAN, with Bader's analysis of the density", "program": "our DFT code", "known_error": "In our tests on over 100 crystals, our DFT code's and VASP's mean charges of an element differed by 0.01 e in the median, and by about 0.3 e at most, in perchlorates, where our DFT code's match a calculation with all the electrons."}, "notes": ["A Bader charge is not an oxidation state: in a salt it's usually smaller, and in an alloy it also counts how the atoms share the space.", "Our own script averages the atoms' charges, and gives any maximum of the density on a bond between two like atoms of a non-metal or metalloid to those atoms.", "Electrons between the atoms, as in an electride, count as an atom's unless the density has a maximum there."], "structure": {"cell": {"a": 4.535, "c": 11.641}, "sites": [["Sr", "2a", 0, 0, 0], ["Cd", "4d", 0, 0.5, 0.25], ["Ge", "4e", 0, 0, 0.3913]], "relaxed_in": "r²SCAN", "starting_structure": "a measured one from the Crystallography Open Database"}, "values": {"mean_charges_e": {"Sr": 1.42, "Cd": 0.08, "Ge": -0.79}, "mean_basin_volumes_Å3": {"Sr": 20.5, "Cd": 22.7, "Ge": 26.9}}, "ground_state": {"method": "r²SCAN", "program": "our DFT code", "energy_above_hull_meV_per_atom": 16, "magnetic_order": "none"}, "run_times": {"this_property": ["Our DFT code, r²SCAN single point with Bader charges (5 atoms, 864 k-points): 16 s on 4 vCPUs (AMD EPYC)."]}}